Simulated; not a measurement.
{"formula": "LaV2O6(IO3)", "space_group": "Pbcm", "property": "doping limits", "method": {"name": "r²SCAN supercells of the charged native defects, at one k-point, corrected for their size, and set against HSE06's band edges", "program": "VASP 6.6.1, with our DFT code for the band edges and the permittivity, and pydefect 0.10.1 for the correction", "known_error": "Where two crystals' limits differed by 0.75 eV or more, the one with the lower value had reached the higher measured carrier density in 26 of 26 p-type pairs, mostly against three oxides, and 36 of 47 n-type ones, and in wide gaps the limits can be too hopeful by 0.7 eV or more."}, "notes": ["The limits are from vacancies of La, V, I and O; the vacancy of a whole IO₃ ion; interstitial La, V, I and O; the antisites O on La, O on V, O on I, La on O, V on O, V on La, I on O, I on La, La on V and La on I. Of the sites of O, only three were calculated. Net charges are in brackets, with any spin. With its electrons paired, each is taken at its usual charges, or, if it has none, at growing charges of both signs, up to one that is too great for it, and beyond 4 only as far as its ions' full charges lead. Unpaired electrons are tried where one of those states has a level for them. A listed state needn't be the defect's stable one anywhere in the gap, and at a high charge may include carriers that the host traps beside it. No molecular ion was calculated as an interstitial. The supercell has 104 atoms, and its images lie 10.2 Å apart. There, at one mean-value k-point, away from Γ, VASP relaxed 214 defect structures with PBEsol, and then, with r²SCAN, each defect's best at each charge that it held. A relaxation stops, often at its first step in the second functional, once it is predicted to gain under 4 meV more in the first or 8 meV in the second, and that gain is counted. One that runs out of steps may have up to 50 meV left. The size correction (after Kumagai and Oba) uses a static permittivity of 12 to 22 by axis.", "A limit is the Fermi level at which the first of these native defects costs nothing, and says nothing of whether a dopant dissolves or is shallow. The growth may be as rich in I as the element is at 0 K, and isn't limited by the hot gas.", "The remaining notes are on the crystal's structure and ground state.", "In our tests on thirteen oxides of pentavalent V, the gap in r²SCAN was from 13% narrower than the measured one to 30% wider, and more often wider."], "structure": {"cell": {"a": 7.105, "b": 14.63, "c": 7.285}, "sites": [["La", "4d", 0.1521, 0.0485, 0.25], ["V", "4c", 0.4726, 0.25, 0], ["V", "4d", 0.1789, 0.7711, 0.25], ["I", "4d", 0.2961, 0.4421, 0.25], ["O", "4c", 0.7442, 0.25, 0], ["O", "4d", 0.0095, 0.6951, 0.25], ["O", "4d", 0.0833, 0.8735, 0.25], ["O", "4d", 0.4619, 0.7768, 0.25], ["O", "4d", 0.4773, 0.9953, 0.25], ["O", "8e", 0.1761, 0.5082, 0.0718], ["O", "8e", 0.3404, 0.1591, 0.0416]], "relaxed_in": "r²SCAN", "starting_structure": "a measured one from the Crystallography Open Database"}, "values": {"host_band_gap_eV": 3.95, "p_type_limit_above_valence_band_eV": null, "n_type_limit_below_conduction_band_eV": null, "growth_for_these_limits": "the one that needs the least gas", "are_only_lower_bounds": true}, "ground_state": {"method": "r²SCAN", "program": "our DFT code", "energy_above_hull_meV_per_atom": 0, "magnetic_order": "none"}, "notes_on_the_results": {"notes": ["Aligned by the mean electrostatic potential, HSE06's valence-band top lies 0.61 eV below r²SCAN's, and its conduction-band bottom 0.55 eV above r²SCAN's, whose gap is 2.80 eV with the supercell's settings. These values leave out spin–orbit coupling, which hardly changes the ground state's gap. HSE06 can make a gap this wide too narrow, and both limits too hopeful. In our tests the limits were up to 0.7 eV too hopeful in main-group oxides and nitrides, and the gaps fell shortest in salts, while those of titanates and a tantalate were about right. The chemical potentials are bounded by the crystal's competing phases, calculated in our DFT code with r²SCAN at 0 K, and by O₂ at 1000 K and 1 bar, with free energies from CODATA and the NIST-JANAF tables. Any lower form of its own formula is ignored.", "p-type limit: not settled, since the atoms didn't settle around one form of I on O (5+), which might pin first. The structures that did settle put it at 1.17 eV or more, counted from the valence-band top into the gap. With the Fermi level at that value, the O vacancy (2+) costs nothing. This is with chemical potentials, counted from the elements at 0 K, of −10.46 eV for La, −7.69 eV for V, 0.00 eV for I and −0.39 eV for O, in equilibrium with elemental I, solid LaVO₄ from the Materials Project and solid V₂O₅ from our own calculations. By these energies the crystal can't form from O₂ at 1000 K and 1 bar (−1.10 eV for O), so the growth that needs the least of that gas is taken, whether or not it is the best. For p-type doping it is usually the worst. The limit depends on how stable solid V₂O₅ really is, for which only a predicted structure was used.", "In that growth, with the Fermi level at the valence-band top, the formation energies, in the order in which the donors would pin it, are −2.33 eV for the O vacancy (2+), −5.51 eV for interstitial I (5+), −5.11 eV for interstitial V (5+), −4.92 eV for I on O (5+), −3.86 eV for interstitial I (4+, spin 1/2), −3.86 eV for interstitial V (4+, spin 1/2), −6.42 eV for I on O (7+), −5.87 eV for V on O (7+), −3.30 eV for I on O (4+, spin 1/2), −2.47 eV for I on O (3+), −1.54 eV for I on La (2+), −4.49 eV for V on O (6+, spin 1/2), −3.68 eV for La on O (5+), −2.03 eV for V on La (3+, spin 1/2), −2.01 eV for interstitial La (3+), −0.62 eV for the O vacancy (+, spin 1/2), −2.76 eV for V on O (5+, spin 1), −1.10 eV for V on La (2+), −1.91 eV for La on O (4+, spin 1/2), −1.71 eV for V on O (4+, spin 1/2), −0.64 eV for I on O (2+, spin 1/2), −0.83 eV for La on O (3+), −0.09 eV for the IO₃ vacancy (+), −0.23 eV for V on O (3+), 0.44 eV for interstitial La (2+, spin 1/2), 1.42 eV for O on La (4+, spin 1/2), 1.54 eV for O on V (3+), 0.69 eV for V on La (+, spin 1/2), 1.43 eV for V on O (2+, spin 1/2), 2.16 eV for O on La (3+), 0.75 eV for I on La (+, spin 1/2), 0.77 eV for I on O (+), 1.61 eV for La on O (2+, spin 1/2), 3.45 eV for O on I (3+), 2.69 eV for O on V (2+, spin 1/2), 3.13 eV for O on La (2+, spin 1/2), 3.94 eV for O on I (2+, spin 1/2), 3.78 eV for O on V (+), 4.14 eV for V on O (+, spin 1), 4.21 eV for La on O (+, spin 1), 4.50 eV for O on La (+) and 5.35 eV for O on I (+). Around the O vacancy (2+), its nearest I (at first 1.79 Å away) moves about 0.6 Å outwards.", "n-type limit: not settled, since a calculation gave no energy for the I vacancy (5−), which might pin first. The structures that did settle put it at 0.72 eV or more, counted from the conduction-band bottom into the gap. With the Fermi level at that value, the La vacancy (3−) costs nothing. This is in the same growth. The limit depends on how stable solid V₂O₅ really is, for which only a predicted structure was used.", "In that growth, with the Fermi level at the conduction-band bottom, the formation energies, in the order in which the acceptors would pin it, are −2.17 eV for the La vacancy (3−), −2.63 eV for the V vacancy (5−), −0.91 eV for interstitial O (2−), −1.10 eV for the V vacancy (4−, spin 1/2), −0.93 eV for O on V (4−, spin 1/2), 0.26 eV for O on V (3−), 0.43 eV for O on V (2−, spin 1/2), 0.77 eV for O on La (3−), 0.58 eV for La on V (2−), 1.42 eV for La on I (3−, spin 1/2), 1.01 eV for O on La (2−, spin 1/2), 1.21 eV for the La vacancy (2−, spin 1/2), 0.66 eV for interstitial O (−, spin 1/2), 1.95 eV for La on I (2−), 2.00 eV for O on I (2−, spin 1/2), 2.35 eV for O on V (−), 2.68 eV for I on O (−), 2.86 eV for La on V (−, spin 1/2), 3.41 eV for O on La (−), 3.64 eV for O on I (−), 4.01 eV for La on I (−, spin 1/2) and 8.23 eV for V on O (−, spin 1). For O on V (5−) and O on I (3−) there is only a rough estimate from PBEsol, by which each would pin the Fermi level later. Around the La vacancy (3−), its 9 nearest O (at first 2.43 to 2.73 Å away) move by up to 0.3 Å outwards.", "I on O (6+) is left out, since it doesn't hold that charge here, and takes electrons from the valence band or from distant atoms. O on La (5−), O on La (4−), O on V (7−), O on V (6−), O on I (5−), O on I (4−), La on O (−), V on O (3−), V on O (2−), I on O (3−) and I on O (2−) are left out, since each doesn't hold that charge here, and gives electrons to the conduction band or to distant atoms. Whether a defect holds a charge was tested only in PBEsol or r²SCAN, so a state that is left out might be held with the Fermi level between r²SCAN's band edge and HSE06's. V on I wasn't calculated, being neutral at the ions' usual charges. But such an added ion may take another charge, so a limit may be too hopeful. One of the runs for each of V on O (5+, spin 1) and O on V (2−, spin 1/2) gave no usable energy, so a cheaper form may have been missed. A hole or an electron in a wide orbital that is made of a band's own states is taken to move with that band's edge from r²SCAN to HSE06. The formation energies above include that change, which is 0.61 eV for the La vacancy (2−, spin 1/2)."]}, "run_times": {"this_property": ["Our DFT code, r²SCAN single point (52 atoms, 18 k-points): 28 s on 4 vCPUs (AMD EPYC).", "Our DFT code, HSE06 single point with band energies (52 atoms, 18 k-points, bands at 1 k-point): 7.7 min on 32 vCPUs (AMD EPYC).", "Our DFT code, r²SCAN single point with band energies (52 atoms, 24 k-points, bands at 4 k-points): 16 s on 16 vCPUs (AMD EPYC).", "Our DFT code, r²SCAN DFPT Γ-point phonons, permittivity and Born charges with their ground state (52 atoms, 24 k-points, further k-points of its own for the field's response): 6.4 min on 16 vCPUs (AMD EPYC).", "pydefect, finite-size charge corrections, 283 runs: 2 to 5 s each on 4 vCPUs, summing to 12 min.", "Its runs, timed or not, include those on the perfect crystal, and any on an element, but not those behind its hull of competing phases."]}}